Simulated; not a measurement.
{"formula": "Ba3Ir2Zn", "space_group": "P2_1/c", "property": "plasma frequency and Fermi velocity", "method": {"name": "r²SCAN", "program": "The DFT code and BoltzTraP2 26.3.1", "known_error": "In our tests on 28 metals, its plasma frequencies missed the measured ones by 13% in the median and were mostly too high, most of all in the magnets Fe and FeSn, at 1.7 and 2.6 times the measured."}, "notes": ["BoltzTraP2 interpolated the bands from 4416 irreducible k-points. The sums over the Fermi surface are at 300 K, without spin–orbit coupling. The plasma frequency is Drude's, unscreened. All electrons are taken to have one mean free path λ, which isn't calculated. Correlations that make electrons heavier are left out."], "structure": {"cell": {"a": 6.467, "b": 12.219, "c": 10.033, "beta": 108.18}, "sites": [["Ba", "4e", 0.1801, 0.2289, 0.3433], ["Ba", "4e", 0.2163, 0.5892, 0.9681], ["Ba", "4e", 0.2891, 0.5393, 0.5922], ["Ir", "4e", 0.2099, 0.5161, 0.2625], ["Ir", "4e", 0.3708, 0.1409, 0.6594], ["Zn", "4e", 0.3959, 0.6954, 0.3174]], "relaxed_in": "r²SCAN", "starting_structure": "a calculated one from the Alexandria database"}, "values": {"plasma_frequency_eV": 1.36, "rms_fermi_velocity_1e5_m_per_s": 2.33, "resistivity_times_mean_free_path_1e-16_ohm_m2": 69.7, "lowest_plasma_frequency_eV": 0.95, "highest_plasma_frequency_eV": 1.85, "resistivity_times_mean_free_path_along_best_axis_1e-16_ohm_m2": 39.1, "resistivity_times_mean_free_path_along_worst_axis_1e-16_ohm_m2": 130}, "ground_state": {"method": "r²SCAN", "program": "dft", "energy_above_hull_meV_per_atom": 47, "magnetic_order": "none"}, "notes_on_the_results": {"notes": ["The plasma frequency is 1.85 eV along b, 1.09 at 20° from a and 0.95 along [101], with a root mean square of 1.36. On their own k-mesh, these sums have 0.41 states per eV and atom at the Fermi level.", "The resistivity times λ is 39.1 × 10⁻¹⁶ Ω m² along b, 102 at 8° from a and 130 at 8° from the normal to the ab plane, with a harmonic mean of 69.7."]}, "run_times": {"this_property": ["r²SCAN single point with band energies, 18 runs (24 atoms, 72 k-points): from 61 s (bands at 38 k-points) to 7.6 min (bands at 320 k-points) on 16 vCPUs, summing to 67 min.", "BoltzTraP2, band interpolation and Boltzmann transport, 5 runs (24 atoms, 8 bands): from 2 s (100 irreducible k-points) to 11 s (1,628 irreducible k-points) on 4 vCPUs (AMD EPYC), summing to 22 s.", "BoltzTraP2, band interpolation and Boltzmann transport (24 atoms, 8 bands, 4,416 irreducible k-points): 61 s on 32 vCPUs (Intel Xeon).", "Together these used 18 vCPU-hours."]}}